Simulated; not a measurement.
{"formula": "Nd2CuO4", "space_group": "I4/mmm", "property": "the phonon spectrum, its stability, and the vibrational entropy and zero-point energy", "method": {"name": "harmonic phonons, starting from the crystal as relaxed in r²SCAN", "program": "dft", "settings": {"functional": "r2SCAN"}, "run_in": "r²SCAN", "as_run": ["Harmonic phonons with r²SCAN, by frozen waves at 5 distinct wavevectors, interpolated by phonopy from a superlattice that is at least 7 Å across. With its moments it has less symmetry than is printed, which can split modes. The LO–TO splitting is from Born charges and ε∞ found by perturbation theory with PBEsol+U, on the crystal as relaxed in that."], "by_quantity": ["standard entropy: r²SCAN, harmonic, at 298 K", "heat capacity: r²SCAN, harmonic, at constant volume, at 298 K", "highest phonon at Γ without LO–TO splitting: r²SCAN, harmonic"], "in_general": "Force constants come from frozen waves, after relaxing the crystal again if the functional is another, and the LO–TO splitting from Born charges. Anharmonicity is left out, so a structure that heat keeps stable can have imaginary modes. Soft modes depend strongly on the cell, and therefore on the functional. Nine in ten simple crystals' entropies lie within 6% of measured ones (76 tests; CRC Handbook; Robie and Hemingway, 1995). The DFT code gives the forces and Born charges. Our own scripts find the force constants and frequencies at the calculated wavevectors. phonopy interpolates between them, and the scripts sum over its modes.", "caveats": ["Our PAW files hold the 4f electrons of Nd in the core, as those of a trivalent ion, so its 4f moments and levels are left out unless a method treats that shell by name."]}, "values": {"has_no_imaginary_phonon_by_r²SCAN": true, "lowest_optical_phonon_at_Γ_(negative_if_imaginary)_by_r²SCAN_in_cm⁻¹": 122, "highest_phonon_at_Γ_without_the_LO_shift_by_r²SCAN_in_cm⁻¹": 514, "lowest_phonon_among_the_waves_that_double_the_cell_(negative_if_imaginary)_by_r²SCAN_in_cm⁻¹": 54, "most_imaginary_phonon_(negative_or_0_if_there_is_none)_by_r²SCAN_in_cm⁻¹": 0, "top_of_the_phonon_spectrum_by_r²SCAN_in_cm⁻¹": 596, "mean_phonon_frequency_by_r²SCAN_in_cm⁻¹": 289, "ratio_of_the_lowest_phonon_gap's_upper_edge_to_its_lower_(1_if_there_is_no_gap)_by_r²SCAN": 1, "zero-point_energy_by_r²SCAN_in_meV_per_atom": 53.8, "vibrational_entropy_at_298_K_by_r²SCAN_in_J/(K·mol_of_atoms)": 23.0, "harmonic_heat_capacity_at_298_K_by_r²SCAN_in_J/(K·mol_of_atoms)": 20.7}, "structure": {"cell": {"a": 3.947, "c": 12.282}, "sites": [["Nd", "4e", 0, 0, 0.3509], ["Cu", "2a", 0, 0, 0], ["O", "4c", 0, 0.5, 0], ["O", "4d", 0, 0.5, 0.25]], "relaxed_in": "r²SCAN", "starting_structure": "a measured one from the Crystallography Open Database"}, "notes_on_the_results": {"notes": ["Harmonic phonons with r²SCAN, by frozen waves at 5 distinct wavevectors, interpolated by phonopy from a superlattice that is at least 7 Å across. With its moments it has less symmetry than is printed, which can split modes. The LO–TO splitting is from Born charges and ε∞ found by perturbation theory with PBEsol+U, on the crystal as relaxed in that.", "Stability: no mode is imaginary at the wavevectors that were calculated, and the interpolation finds none between them, though it can miss a weak instability to a uniform strain.", "At Γ the 18 optical modes run from 122 to 514 cm⁻¹. That is without the field of a longitudinal wave, with which the highest is 564 cm⁻¹. The whole spectrum's top is 596 cm⁻¹.", "On the zone's boundary, where a wave doubles the cell, the lowest mode at each point is 54 cm⁻¹ at q = (0, 0, 1), 80 cm⁻¹ at q = (1/2, 1/2, 0) and 99 cm⁻¹ at q = (1/2, 0, 1/2). The softest has 91% of its kinetic energy on Nd, and moves the atoms mostly perpendicular to c. Here q is in the reciprocal axes of the conventional cell.", "The spectrum has no gap wider than 6 cm⁻¹.", "The mean frequency is 289 cm⁻¹. By element it is 146 for Nd, 206 for Cu and 381 for O. At 298 K the root-mean-square displacement along one axis, averaged over all directions, is 0.069 Å for Nd, 0.068 Å for Cu and 0.084 Å for O. On a superlattice under 10 Å across they may be off by 5% or more, since it has few of the long waves on which they rest.", "The zero-point energy is 53.8 meV per atom, and the vibrational free energy, with it, is 21 meV per atom at 298 K, −78 at 600 K and −266 at 1000 K. At 298 K the entropy is 23.0 and the heat capacity at constant volume 20.7 J/(K·mol of atoms), which is 83% of 3R. These leave out anharmonicity, thermal expansion and the spins' part.", "Dispersion: every mode's frequency in cm⁻¹ along three lines from Γ, in the reciprocal axes of the conventional cell, up to the wave that doubles the primitive cell. A point with * is interpolated. At ζ = 0 the modes have the field of a long wave along that line. On a superlattice under 10 Å across, a low mode with * can be off by half or more, as one was in HfVGe. The moments make some equivalent directions unlike. Each line is only one of those, and its indices don't say how it lies beside the spins' layers.", "Along (ζ, 0, 0), ζ = 0: 0 (×3), 122, 124 (×2), 132, 135, 231, 271, 273, 292, 333, 348, 365, 411, 489, 512, 514 (×2), 564; ζ = 1/4*: 38, 75, 118, 119, 130, 150, 166, 174, 209, 259, 287, 288, 328, 358, 390, 452, 464, 477, 497, 525, 537; ζ = 1/2*: 82, 104, 107, 124, 142, 180, 182, 203, 232, 232, 282, 299, 320, 395, 410, 446, 447, 457, 465, 522, 532; ζ = 3/4*: 78, 84, 105, 112, 137, 152, 166, 183, 190, 205, 294, 312, 320, 383, 386, 449, 476, 485, 498, 508, 532; ζ = 1: 54 (×2), 86 (×2), 122, 133, 139 (×2), 176, 201, 302 (×2), 357 (×2), 386, 411, 489 (×2), 515 (×2), 568.", "Along (ζ, ζ, 0), ζ = 0: as above; ζ = 1/8*: 21, 49, 98, 121, 135, 138, 149, 153, 217, 271, 275, 278, 343, 348, 371, 444, 468, 484, 495, 531, 560; ζ = 1/4*: 47, 86, 133, 144, 159, 160, 168, 200, 210, 251, 266, 278, 325, 371, 376, 417, 432, 437, 499, 557, 558; ζ = 3/8*: 79, 109, 139, 141, 151, 168, 182, 198, 255, 258, 261, 276, 319, 355, 361, 368, 379, 387, 516, 578, 582; ζ = 1/2: 80, 103, 125, 130, 153, 178, 190, 197, 252, 273, 274, 280, 320, 321, 340, 343, 354, 393, 517, 586, 595.", "Along (0, 0, ζ), ζ = 0: 0 (×3), 122 (×2), 124 (×2), 142, 231, 271, 292 (×2), 348, 365 (×2), 410, 489 (×2), 514 (×2), 558; ζ = 1/4*: 17 (×2), 39, 114 (×2), 130 (×2), 142, 227, 254, 293 (×2), 357, 364 (×2), 410, 489 (×2), 515 (×2), 559; ζ = 1/2*: 33 (×2), 76, 103 (×2), 135 (×2), 141, 218, 220, 297 (×2), 361 (×2), 372, 411, 489 (×2), 515 (×2), 563; ζ = 3/4*: 47 (×2), 92 (×2), 106, 138, 138 (×2), 189, 207, 301 (×2), 359 (×2), 383, 411, 489 (×2), 515 (×2), 566; ζ = 1: 54 (×2), 86 (×2), 122, 133, 139 (×2), 176, 201, 302 (×2), 357 (×2), 386, 411, 489 (×2), 515 (×2), 568."]}, "run_times": {"this_calculation": ["r²SCAN single point, 36 runs (spin-polarised): from 53 s (14 atoms, 256 k-points) to 7.8 min (28 atoms, 128 k-points) on 16 vCPUs, summing to 97 min.", "PBEsol+U single point, 6 runs (14 atoms, spin-polarised): from 7 s (36 k-points, light settings) to 22 s (288 k-points) on 4 vCPUs (Intel Xeon), summing to 77 s.", "PBEsol+U search for the lowest filling of the orbitals, 2 runs (14 atoms, 3×3×3 k-mesh, spin-polarised, light settings): 6 to 10 s each on 4 vCPUs (Intel Xeon).", "PBEsol+U relaxation (14 atoms, 120 k-points, spin-polarised, 6 steps): 20 s on 16 vCPUs (AMD EPYC).", "PBEsol+U single point with band energies, 3 runs (14 atoms, 200 k-points, spin-polarised): from 6 s (bands at 33 k-points) to 12 s (bands at 44 k-points) on 16 vCPUs, summing to 30 s.", "PBEsol+U DFPT permittivity and Born charges with their ground state (14 atoms, 200 k-points, 800-point k-mesh for the field's response in a reduced basis, spin-polarised): 8.6 min on 16 vCPUs (Intel Xeon).", "phonopy, phonon spectrum and thermal properties from given force constants (7 atoms): 2 s on 4 vCPUs (Intel Xeon).", "phonopy, phonon dispersion from given force constants (7 atoms): 1 s on 4 vCPUs (Intel Xeon).", "Together these used 28 vCPU-hours."]}}